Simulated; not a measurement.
{"material": "amorphous SiO₂/largely crystalline HfO₂ with an oxide layer of 75% B and 25% Ag", "family": "dipole layers between amorphous silica and largely crystalline hafnia", "design": {"dopant": "Ag", "codopant": "B", "share": 75}, "added_cations_1e14_per_cm2": {"Ag": 1.81, "B": 5.44}, "method": "Learned potentials made this structure. NEP89 quenched the two films, and PET-MAD relaxed them, and then, with every mass set to 25 u, melted the middle of the stack at 5000 K, held it at 3200 K for 4.5 ps, cooled it to 1400 K in 9 ps and then to 100 K, and relaxed it. r²SCAN at 500 eV (PAW, Γ point, dipole correction) then relaxed it for up to 12 steps, towards 0.12 eV/Å. Atoms tagged 0 stayed where the potentials put them, and those tagged 2 moved as one body. The undoped stacks' and crystalline oxides' values were calculated beforehand in the DFT code, with the same PAW files. A threshold shift is the vacuum step of a blank, which is the same stack with a layer of HfO₂, less this stack's.", "check_against_measurements": "This method missed its check: for six elements, differences between mean shifts were 0.32 V off, where 0.25 was allowed and predicting no change gives 0.44. That supports a large change's direction, and not its size. The other quantities are unchecked. No measured shift was compared for Ag. No measured shift was compared for B.", "limits": "There is no silicon channel, gate metal or fixed charge, and the layer was put at the interface by hand. The potentials have no explicit long-range electrostatics. PET-MAD's energies favour large dipoles more than r²SCAN's do, so it probably exaggerates differences between layers. The slab's free faces can set its gap. The melt's height is fixed by an assumed volume for each oxide, which the added thickness mostly repeats.", "note": "This is one small glass. Its step scatters from glass to glass by 0.6 to 1.2 V, depending on the layer, so only the mean of many is a prediction. A state's shares are as the DFT code divides it among the atoms, and another division would give other shares.", "zero_of_the_shifts": "The blank only adds HfO₂ to HfO₂, which should shift nothing, yet its vacuum step lies 0.26 ± 0.05 V from that of the stack with no layer, for an unknown cause. So the zero of these shifts is unsure by about that much, and those from the blank were mostly more negative than the measured ones.", "threshold_shift_of_all_cells_V": {"mean": -0.613, "standard_error": 0.095, "cells": 127, "mean_from_the_stack_with_no_layer": -0.352}, "r2SCAN": {"vacuum_step_hafnia_less_silica_eV": -0.981, "slab_gap_eV": 3.894, "highest_filled_state_shares": {"Si": 0.02, "O": 0.43, "Hf": 0.01, "Ag": 0.55, "B": 0.0}, "lowest_empty_state_shares": {"Si": 0.04, "O": 0.44, "Hf": 0.07, "Ag": 0.43, "B": 0.03}, "threshold_shift_V": -0.412, "largest_force_left_eV_per_angstrom": 0.097, "dopants": {"Ag": {"effective_coordination_number": 2.47, "oxygen_bond_angstrom": 2.234, "share_of_its_oxygens_on_Si": 0.5, "share_of_its_oxygens_on_Hf": 0.75}, "B": {"effective_coordination_number": 2.94, "oxygen_bond_angstrom": 1.369, "share_of_its_oxygens_on_Si": 0.19, "share_of_its_oxygens_on_Hf": 0.75}}, "Si_O_Si_bridges": 45, "oxygens_on_one_Si": 6, "O_O_bonds": 0}, "structure_from_the_learned_potentials": {"cell_angstrom": [10.5, 10.5, 29.0], "elements": "Si O O O O O O O O O Si Si O Si O O O O O Si O O Si Si Si O O Si O O O O O Si Si Si Si O O O Si O Si O O Si O Si O O O O O O O Si Si O O Si O Si Si O O Si O O O O O Si Hf Hf O Hf Hf O O O Hf O Hf O O O O O O O O O O O Hf Hf O O O O O O O O O O O Hf O O O Hf O Hf Hf O Hf O O Hf O Hf Hf O O Hf O O Hf O O Hf Hf O Hf O O O Hf O Hf O O Hf Ag O B O O B B B B O O O O O O B O Ag", "tags": "010010000000111110100001100110100011110101010110101010110010011000011110111212122212222222211122112221121221121212111212122211122111212111121221111111111111111111", "positions_angstrom": [[1.001, 0.464, 6.452], [0.777, 8.949, 10.101], [0.733, 9.462, 5.825], [10.414, 1.648, 6.11], [3.938, 9.514, 13.379], [9.079, 9.995, 8.789], [3.467, 5.588, 7.664], [7.79, 6.24, 5.464], [2.524, 7.428, 5.839], [0.857, 7.606, 7.777], [3.625, 1.691, 6.916], [9.263, 5.832, 6.046], [8.666, 1.999, 12.974], [5.02, 9.935, 12.241], [6.628, 3.399, 12.658], [9.054, 4.446, 11.869], [7.931, 6.746, 11.497], [1.061, 4.887, 8.013], [1.82, 10.314, 12.02], [0.24, 6.236, 8.406], [2.949, 3.075, 7.402], [9.174, 3.035, 8.143], [0.988, 7.881, 6.174], [8.858, 5.628, 10.746], [3.621, 2.969, 10.684], [4.939, 6.402, 5.516], [7.831, 2.153, 6.086], [1.192, 1.209, 11.52], [10.243, 6.186, 10.01], [4.55, 7.909, 7.596], [4.856, 2.166, 10.012], [6.599, 3.22, 8.143], [0.977, 0.293, 8.058], [2.572, 4.368, 8.276], [8.081, 3.131, 11.996], [0.091, 10.236, 9.306], [3.096, 8.143, 13.672], [7.627, 9.131, 10.638], [10.41, 6.859, 5.454], [5.948, 8.558, 12.332], [3.802, 6.824, 6.631], [7.897, 2.512, 10.486], [9.294, 2.764, 6.52], [7.938, 4.921, 9.62], [5.089, 1.95, 6.248], [6.794, 7.841, 11.144], [3.088, 4.22, 9.804], [7.906, 3.385, 9.121], [2.316, 2.045, 10.785], [3.947, 0.714, 8.149], [5.534, 0.93, 12.663], [9.305, 6.053, 7.671], [0.025, 0.905, 10.438], [6.349, 5.993, 7.626], [2.37, 7.792, 12.195], [5.306, 2.524, 13.047], [7.565, 9.588, 9.12], [6.233, 4.165, 5.689], [10.358, 8.648, 12.561], [6.339, 5.727, 6.019], [6.504, 0.295, 8.894], [4.985, 0.658, 9.41], [1.218, 8.846, 11.676], [2.498, 0.951, 6.004], [7.126, 8.416, 8.101], [6.422, 2.822, 6.556], [9.533, 4.225, 5.794], [1.843, 8.452, 14.625], [5.804, 7.268, 9.967], [4.117, 3.302, 12.175], [4.614, 10.117, 10.639], [5.906, 7.376, 8.331], [1.712, 2.478, 19.489], [8.92, 3.953, 19.4], [0.522, 1.931, 12.801], [8.76, 7.06, 23.117], [5.342, 8.658, 19.304], [1.756, 8.315, 21.533], [3.538, 9.379, 19.894], [1.759, 0.34, 21.728], [3.509, 9.727, 22.017], [5.259, 8.315, 21.535], [8.071, 6.214, 17.0], [0.012, 5.911, 23.541], [3.509, 3.104, 23.488], [8.759, 5.588, 21.731], [0.009, 8.35, 23.49], [5.257, 3.064, 21.532], [7.005, 3.103, 23.487], [7.008, 8.353, 23.492], [3.51, 0.664, 23.541], [9.919, 2.197, 18.993], [6.263, 5.404, 17.129], [1.374, 0.758, 16.165], [3.509, 4.476, 22.016], [0.009, 9.725, 22.019], [4.812, 2.703, 14.561], [1.568, 6.958, 18.928], [0.01, 3.102, 23.486], [7.008, 0.663, 23.546], [1.759, 3.065, 21.532], [4.688, 8.804, 17.138], [0.273, 4.439, 19.906], [3.51, 5.913, 23.544], [8.66, 6.225, 19.014], [8.758, 8.315, 21.535], [5.261, 0.339, 21.727], [10.271, 1.804, 17.048], [5.191, 2.789, 18.097], [5.258, 5.59, 21.728], [6.943, 7.393, 15.624], [7.008, 9.726, 22.021], [1.482, 3.282, 17.694], [1.76, 7.06, 23.115], [5.201, 4.682, 18.811], [9.752, 0.14, 13.792], [7.997, 9.241, 16.21], [8.758, 0.339, 21.732], [5.113, 6.787, 19.016], [5.26, 1.811, 23.115], [7.193, 8.324, 17.918], [8.759, 1.811, 23.116], [5.258, 7.061, 23.117], [7.007, 5.914, 23.541], [9.045, 0.291, 16.846], [0.633, 7.795, 16.025], [8.816, 4.116, 17.373], [0.01, 0.663, 23.542], [1.76, 1.812, 23.115], [7.094, 9.406, 19.999], [10.334, 9.297, 19.857], [1.704, 8.792, 19.395], [7.008, 4.476, 22.016], [1.392, 0.523, 18.504], [0.01, 4.476, 22.016], [9.457, 7.959, 17.235], [6.942, 4.33, 19.852], [1.127, 5.988, 16.371], [8.677, 8.204, 19.382], [1.762, 5.59, 21.725], [2.015, 5.256, 18.039], [3.505, 8.354, 23.487], [8.758, 3.065, 21.533], [5.079, 6.95, 16.319], [3.899, 4.71, 14.664], [4.035, 7.049, 14.499], [4.595, 1.665, 18.515], [9.526, 8.578, 14.794], [5.062, 0.367, 18.078], [9.267, 4.16, 16.0], [5.328, 10.065, 16.971], [9.911, 9.293, 13.674], [9.827, 1.375, 13.204], [3.264, 4.409, 19.626], [1.682, 9.099, 17.268], [9.01, 5.354, 15.433], [9.838, 3.033, 15.54], [3.511, 1.676, 19.342], [3.766, 5.509, 17.132], [1.572, 10.479, 17.263], [6.251, 10.25, 16.025], [3.087, 1.688, 15.233]]}, "structure_after_r2SCAN": {"cell_angstrom": [10.5, 10.5, 29.0], "elements": "Si O O O O O O O O O Si Si O Si O O O O O Si O O Si Si Si O O Si O O O O O Si Si Si Si O O O Si O Si O O Si O Si O O O O O O O Si Si O O Si O Si Si O O Si O O O O O Si Hf Hf O Hf Hf O O O Hf O Hf O O O O O O O O O O O Hf Hf O O O O O O O O O O O Hf O O O Hf O Hf Hf O Hf O O Hf O Hf Hf O O Hf O O Hf O O Hf Hf O Hf O O O Hf O Hf O O Hf Ag O B O O B B B B O O O O O O B O Ag", "tags": "010010000000111110100001100110100011110101010110101010110010011000011110111212122212222222211122112221121221121212111212122211122111212111121221111111111111111111", "positions_angstrom": [[1.001, 0.464, 6.452], [0.79, 8.962, 10.047], [0.733, 9.462, 5.825], [10.414, 1.648, 6.11], [3.89, 9.544, 13.337], [9.079, 9.995, 8.789], [3.467, 5.588, 7.664], [7.79, 6.24, 5.464], [2.524, 7.428, 5.839], [0.857, 7.606, 7.777], [3.625, 1.691, 6.916], [9.263, 5.832, 6.046], [8.65, 2.034, 12.962], [5.0, 9.949, 12.228], [6.597, 3.419, 12.641], [9.038, 4.459, 11.863], [7.909, 6.747, 11.488], [1.061, 4.887, 8.013], [1.751, 10.315, 12.021], [0.24, 6.236, 8.406], [2.949, 3.075, 7.402], [9.174, 3.035, 8.143], [0.988, 7.881, 6.174], [8.848, 5.639, 10.742], [3.621, 2.952, 10.663], [4.939, 6.402, 5.516], [7.831, 2.153, 6.086], [1.187, 1.22, 11.482], [10.236, 6.196, 10.008], [4.55, 7.909, 7.596], [4.873, 2.181, 9.99], [6.599, 3.22, 8.143], [0.977, 0.293, 8.058], [2.572, 4.368, 8.276], [8.053, 3.155, 11.987], [0.085, 10.246, 9.293], [3.011, 8.194, 13.627], [7.618, 9.127, 10.635], [10.41, 6.859, 5.454], [5.933, 8.58, 12.327], [3.802, 6.824, 6.631], [7.886, 2.518, 10.484], [9.294, 2.764, 6.52], [7.94, 4.925, 9.61], [5.089, 1.95, 6.248], [6.776, 7.847, 11.147], [3.07, 4.214, 9.807], [7.906, 3.385, 9.121], [2.348, 1.982, 10.725], [3.947, 0.714, 8.149], [5.542, 0.936, 12.646], [9.305, 6.053, 7.671], [0.009, 0.918, 10.412], [6.349, 5.993, 7.626], [2.341, 7.804, 12.14], [5.29, 2.525, 13.035], [7.565, 9.588, 9.12], [6.233, 4.165, 5.689], [10.291, 8.607, 12.44], [6.339, 5.727, 6.019], [6.504, 0.295, 8.894], [4.988, 0.666, 9.405], [1.183, 8.846, 11.625], [2.498, 0.951, 6.004], [7.126, 8.416, 8.101], [6.422, 2.822, 6.556], [9.533, 4.225, 5.794], [1.715, 8.55, 14.508], [5.791, 7.274, 9.964], [4.089, 3.269, 12.163], [4.599, 10.131, 10.629], [5.906, 7.376, 8.331], [1.514, 2.599, 19.328], [8.742, 4.119, 19.205], [0.514, 2.016, 12.718], [8.569, 7.22, 22.931], [5.155, 8.902, 19.101], [1.565, 8.474, 21.347], [3.34, 9.554, 19.706], [1.569, 0.5, 21.542], [3.318, 9.886, 21.83], [5.068, 8.474, 21.349], [7.921, 6.353, 16.808], [-0.179, 6.07, 23.355], [3.318, 3.264, 23.302], [8.568, 5.748, 21.545], [-0.182, 8.51, 23.304], [5.066, 3.224, 21.345], [6.814, 3.262, 23.301], [6.818, 8.513, 23.306], [3.319, 0.823, 23.355], [9.707, 2.347, 18.81], [6.127, 5.516, 16.992], [1.231, 0.908, 15.983], [3.318, 4.635, 21.83], [-0.182, 9.885, 21.833], [4.81, 2.696, 14.552], [1.396, 7.112, 18.757], [-0.181, 3.262, 23.3], [6.817, 0.823, 23.36], [1.569, 3.225, 21.346], [4.511, 9.03, 16.926], [0.103, 4.59, 19.699], [3.319, 6.073, 23.358], [8.45, 6.39, 18.837], [8.567, 8.475, 21.349], [5.07, 0.499, 21.541], [10.114, 1.974, 16.877], [4.984, 2.986, 17.901], [5.067, 5.749, 21.542], [6.771, 7.525, 15.505], [6.818, 9.885, 21.835], [1.322, 3.408, 17.539], [1.57, 7.22, 22.929], [5.027, 4.843, 18.662], [9.785, 0.156, 13.602], [7.83, 9.398, 16.017], [8.567, 0.498, 21.546], [4.919, 7.034, 18.658], [5.069, 1.97, 22.929], [7.022, 8.573, 17.736], [8.568, 1.971, 22.93], [5.068, 7.22, 22.931], [6.816, 6.074, 23.355], [8.942, 0.424, 16.611], [0.461, 7.903, 15.88], [8.702, 4.276, 17.178], [-0.181, 0.823, 23.356], [1.569, 1.972, 22.929], [6.908, 9.583, 19.825], [10.149, 9.454, 19.677], [1.512, 8.938, 19.223], [6.817, 4.636, 21.83], [1.178, 0.694, 18.319], [-0.181, 4.636, 21.83], [9.275, 8.1, 17.077], [6.765, 4.493, 19.674], [0.971, 6.11, 16.238], [8.491, 8.373, 19.19], [1.571, 5.75, 21.539], [1.837, 5.381, 17.906], [3.314, 8.514, 23.301], [8.567, 3.224, 21.347], [4.93, 7.098, 16.296], [3.848, 4.686, 14.763], [3.9, 7.106, 14.485], [4.407, 1.848, 18.323], [9.36, 8.64, 14.633], [4.907, 0.561, 17.895], [9.179, 4.333, 15.802], [5.168, 10.266, 16.766], [9.836, 9.304, 13.518], [9.832, 1.421, 13.109], [3.102, 4.59, 19.497], [1.476, 9.25, 17.104], [8.921, 5.534, 15.248], [9.743, 3.207, 15.347], [3.33, 1.846, 19.152], [3.595, 5.589, 16.999], [1.386, 10.629, 17.084], [6.11, 10.446, 15.836], [3.03, 1.782, 15.206]]}, "run_times": ["melt and quench of 2 cells with the learned potential PET-MAD, 64 runs (162 atoms): 2,825 to 5,617 s each on 4 vCPUs (AMD EPYC, Intel Xeon).", "r²SCAN relaxation, 127 runs (162 atoms): 125 to 1,172 s each on 16 vCPUs (AMD EPYC, Intel Xeon).", "HSE06 single point, 4 runs (162 atoms): 470 to 717 s each on 16 vCPUs (AMD EPYC, Intel Xeon)."]}